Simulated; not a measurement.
{"formula": "Au7Zn2Ga", "space_group": "C2/c", "property": "band gap", "method": {"name": "HSE06, without phonons or spin–orbit coupling", "program": "dft", "known_error": "In our tests HSE06 closed several narrow gaps, of up to 0.3 eV, and an optical one of 0.75 eV. A zero can also be false where the real crystal has a lower symmetry."}, "values": {"band_gap_eV": 0.0, "band_gap_with_spin_orbit_eV": null}, "structure": {"cell": {"a": 14.043, "b": 5.646, "c": 9.337, "beta": 115.18}, "sites": [["Au", "4e", 0, 0.1171, 0.25], ["Au", "8f", 0.0972, 0.2982, 0.5733], ["Au", "8f", 0.1203, 0.1926, 0.0271], ["Au", "8f", 0.1912, 0.4214, 0.3605], ["Zn", "8f", 0.205, 0.0422, 0.828], ["Ga", "4e", 0, 0.5994, 0.25]], "relaxed_in": "r²SCAN", "starting_structure": "a calculated one from the Alexandria database"}, "ground_state": {"method": "r²SCAN", "program": "dft", "energy_above_hull_meV_per_atom": 30, "band_gap_eV": 0.0, "band_gap_with_spin_orbit_eV": 0.0, "magnetic_order": "none"}, "notes_on_the_results": {"notes": ["HSE06 with spin–orbit coupling wasn't run, since so plain a metal would have no gap with it either."]}, "run_times": {"this_property": ["HSE06 single point with band energies (20 atoms, 50 k-points, bands at 11 k-points): 11 min on 16 vCPUs (Intel Xeon)."]}}